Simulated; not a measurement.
{"formula": "Li3Ni2CoO6", "space_group": "C2/m", "property": "altermagnetism and spin splitting", "method": {"name": "r²SCAN+U (U = 2.4 eV on Ni and 2.3 eV on Co)", "program": "dft", "known_error": "Its classing of a given order agreed with a second analysis for all 137 antiferromagnets in our tests, so it is as sure as the calculated order and structure."}, "notes": ["The remaining notes are on the crystal's structure and ground state.", "In our tests on oxides, the gap in r²SCAN with a U missed measured ones by 0.5 eV on average, and was about as often too wide as too narrow.", "r²SCAN+U can choose the wrong magnetic order, or give one to a crystal that really has none."], "structure": {"cell": {"a": 12.913, "b": 2.787, "c": 5.667, "beta": 103.15}, "sites": [["Li", "2a", 0, 0, 0], ["Li", "4i", 0.3411, 0, 0.6745], ["Ni", "4i", 0.3368, 0, 0.1644], ["Co", "2c", 0, 0, 0.5], ["O", "4i", 0.1536, 0, 0.6019], ["O", "4i", 0.1693, 0, 0.066], ["O", "4i", 0.4986, 0, 0.7296]], "relaxed_in": "r²SCAN+U (U = 2.4 eV on Ni and 2.3 eV on Co)", "starting_structure": "a calculated one from the Materials Project"}, "values": {"is_altermagnet": false, "largest_spin_moment_within_a_sphere_μB": 0.99}, "ground_state": {"method": "r²SCAN+U", "program": "dft", "energy_above_hull_meV_per_atom": 14, "magnetic_order": "antiferromagnetic"}, "notes_on_the_results": {"notes": ["In the calculated order, spins are parallel out to 2.79 Å, and opposed in all of the Ni–Ni pairs at 2.92 Å. The real crystal's pattern can be another.", "It isn't an altermagnet, since a translation takes one spin's atoms to the other's, which makes the two spins' bands the same at every k-point. None of the orders that were searched is one."]}}